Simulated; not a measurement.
{"formula": "La3BiO4Se3", "space_group": "Amm2", "property": "second-order optical susceptibility", "method": {"name": "r²SCAN perturbation theory to third order, for the electrons at low frequency with the ions held", "program": "The DFT code, with our own scripts for the figures over directions", "known_error": "In our tests on 17 crystals with gaps over 1.5 eV in r²SCAN, a main entry was typically 15% from the one measured with infrared light and at worst 3 times it, in NaNO₂, and small entries were far rougher."}, "notes": ["The response has local fields but no excitons, and keeps r²SCAN's own gap, which is about 2.0 eV on its k-mesh, though a mesh can miss the band edges.", "d is half of χ⁽²⁾, in Voigt's notation with x, y and z along a, b and c. Symmetry, and Kleinman's at low frequency, gives the entries that aren't listed, and all change sign in the inverted crystal.", "A powder's d is Kurtz and Perry's root mean square over orientations, which ignores phase matching. The largest d is a size, without its sign.", "Miller's ratio is the powder's d over the cube of the mean linear susceptibility.", "If spin–orbit coupling, which this response leaves out, makes the real gap narrower than r²SCAN's is without it, the electrons' response is probably larger.", "Where a cation has a lone pair, as Pb, Bi and Sn can, r²SCAN can greatly overstate the polar distortion, as it did in PbTiO₃ and Sn₂P₂S₆.", "The tests that give the known error had no compound of Bi.", "The remaining notes are on the crystal's structure and ground state.", "Without spin–orbit coupling, the gap in r²SCAN of a compound of Pb, Bi or Po can be far wider than the real one, as it is in PbTe and Bi₂Te₃.", "With spin–orbit coupling a gap in r²SCAN is usually too narrow, so it needn't be nearer the real one than the gap without."], "caution": "The crystal's structure or ground state is in some doubt; see the notes after the results.", "values": {"powder_d_pm_per_V": 35.2, "largest_d_with_pump_and_harmonic_polarised_alike_pm_per_V": 59.3, "light_polarised_for_that_d": "at θ = 54° from z and φ = 0° from x", "d_pm_per_V": {"d31": 49.9, "d32": 11.2, "d33": 8.19}, "refractive_indices_for_light_polarised": {"along a": 3.373, "along b": 2.504, "along c": 2.384}, "miller_ratio_pm_per_V": 0.113}, "structure": {"cell": {"a": 8.495, "b": 4.069, "c": 13.265}, "sites": [["La", "2a", 0, 0, 0], ["La", "4c", 0.2378, 0, 0.3121], ["Bi", "2b", 0.5, 0, 0.9776], ["O", "2a", 0, 0, 0.4127], ["O", "2b", 0.5, 0, 0.3862], ["O", "4c", 0.2494, 0, 0.9084], ["Se", "2a", 0, 0, 0.6892], ["Se", "4c", 0.3534, 0, 0.6407]], "relaxed_in": "r²SCAN", "starting_structure": "a calculated one, made by putting other elements into a structure from the Materials Project or the Crystallography Open Database and relaxing it with the learned potential PET-OMat"}, "ground_state": {"method": "r²SCAN", "program": "dft", "energy_above_hull_meV_per_atom": 25, "magnetic_order": "none"}, "notes_on_the_results": {"notes": ["The remaining notes are on the crystal's structure and ground state.", "In a separate calculation of its elastic constants at 0 K, a strain lowered the structure's energy, so it came out mechanically unstable. These values are for it undistorted."]}, "run_times": {"this_property": ["r²SCAN DFPT Raman tensors and χ⁽²⁾ with their ground state (11 atoms, 108 k-points, 500-point k-mesh for the density and further k-points of its own for the field's response): 37 min on 16 vCPUs (Intel Xeon)."]}}